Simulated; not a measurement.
{"formula": "ZrTa5Ru6", "space_group": "P2/m", "property": "orbital make-up of the electronic states", "method": {"name": "r²SCAN, with Löwdin's projections of the states", "program": "our DFT code", "known_error": "In our tests on 61 crystals, our DFT code and VASP agreed within 0.05 eV on a centre and 1 point on a share nine times in ten, but another choice of orbitals often changes a share by 10 to 60% of itself, and typically moves a centre by 0.1 eV, or by 0.3 for an early metal's d and 0.7 for a metal's p."}, "notes": ["Our DFT code projects the states on free atoms' orbitals, made orthogonal by Löwdin's method, and our own script averages over energy, so counts and shares are approximate.", "A shell's centre is the mean energy of the middle 80% of its filled states, over all its element's atoms, and its marks are the means around their 10% and 90% points. Its count includes its share of the bonds, so a formally empty shell has one too.", "Energies are from the Fermi level, and states are counted down to −12 eV, or −17 for Zr 4d and Ta 5d. A shell may have gaps between its marks, so its centre is a mean and needn't be a level. Weight in a distant band can pull a mark far out, and the centre too.", "Densities of states are of both spins, and are converged to about 5%, except beside narrow peaks and in dips. Those at the Fermi level are averaged over about 0.1 eV, so beside a steep edge they take in its tail.", "The rest of the states lies in shells that aren't named, such as most elements' outer s, or in no orbital, as between the atoms. Most metals' empty p shells aren't projected on, so their neighbours' counts and shares take in part of that weight.", "These states are calculated without spin–orbit coupling, which would split Ta 5d."], "values": {"filled_shells": {"Zr 4d": {"electrons_per_atom": 3.0, "centre_eV": -3.38, "lower_mark_eV": -5.3, "upper_mark_eV": -1.3}, "Ta 5d": {"electrons_per_atom": 3.8, "centre_eV": -3.19, "lower_mark_eV": -5.2, "upper_mark_eV": -0.6}, "Ru 4d": {"electrons_per_atom": 7.3, "centre_eV": -3.2, "lower_mark_eV": -5.0, "upper_mark_eV": -1.4}}, "states_at_the_fermi_level_per_eV_per_atom": 0.62, "mean_states_per_eV_per_atom_in_ranges_from_the_fermi_level": {"−1.5 to 0 eV": 0.53, "−0.3 to 0 eV": 0.69, "0 to 0.3 eV": 0.57, "0 to 1.5 eV": 0.98}, "shares_at_the_fermi_level_percent": {"Ta 5d": 48, "Ru 4d": 36, "Zr 4d": 3, "the rest": 12}, "states_at_the_fermi_level_per_eV_per_atom_of_its_element": {"Zr 4d": 0.24, "Ta 5d": 0.72, "Ru 4d": 0.45}}, "structure": {"cell": {"a": 4.525, "b": 6.17, "c": 7.071, "beta": 104.13}, "sites": [["Zr", "1a", 0, 0, 0], ["Ta", "1b", 0, 0.5, 0], ["Ta", "2m", 0.3549, 0, 0.6542], ["Ta", "2n", 0.3551, 0.5, 0.6574], ["Ru", "2j", 0.5, 0.2555, 0], ["Ru", "4o", 0.1276, 0.2533, 0.3189]], "relaxed_in": "r²SCAN", "starting_structure": "a calculated one from the Alexandria database"}, "ground_state": {"method": "r²SCAN", "program": "our DFT code", "energy_above_hull_meV_per_atom": 58, "magnetic_order": "none"}, "notes_on_the_results": {"notes": ["Within 1.5 eV of the Fermi level the density of states, per eV and atom and averaged over about 0.1 eV, is highest (1.38) at the upper end of that range. Within 1.5 eV of the Fermi level it is lowest (0.31) at −0.95 eV."]}, "run_times": {"this_property": ["Our DFT code, r²SCAN single point with density of states (12 atoms, 240 k-points, 1,650-point k-mesh for the density of states): 60 s on 16 vCPUs (AMD EPYC)."]}}